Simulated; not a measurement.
{"formula": "Cs4PbSn3Cl12", "space_group": "Im-3m", "property": "spin–orbit splittings at the band edges", "method": {"name": "r²SCAN with spin–orbit coupling", "program": "dft", "known_error": "In our tests on 11 semiconductors with no atom heavier than tellurium, r²SCAN's split-off energies were typically 5% under the measured ones (in Carrier and Wei, arXiv:cond-mat/0403409), while its gaps are usually too narrow, and its spin splittings have had only one test against measurement (Sakano et al., arXiv:1205.3005)."}, "notes": ["The bands, and so the gap, were made self-consistent with spin–orbit coupling, with no atom moved.", "The crystal has an inversion, which with time reversal keeps every level twofold, so no band's spins are split.", "The remaining notes are on the crystal's structure and ground state.", "Without spin–orbit coupling, the gap in r²SCAN+rVV10 of a compound of Pb, Bi or Po can be far wider than the real one, as it is in PbTe and Bi₂Te₃.", "With spin–orbit coupling a gap in r²SCAN+rVV10 is usually too narrow, so it needn't be nearer the real one than the gap without."], "values": {"r²SCAN_gap_without_the_coupling_eV": 1.16, "r²SCAN_gap_with_the_coupling_eV": 0.52, "valence_top_at": "H", "conduction_bottom_at": "H", "valence_spin_splitting_meV": 0, "valence_spin_splitting_coefficient_α_eV_Å": 0, "conduction_spin_splitting_meV": 0, "conduction_spin_splitting_coefficient_α_eV_Å": 0}, "structure": {"cell": {"a": 11.097}, "sites": [["Cs", "8c", 0.25, 0.25, 0.25], ["Pb", "2a", 0, 0, 0], ["Sn", "6b", 0, 0.5, 0.5], ["Cl", "12d", 0.25, 0, 0.5], ["Cl", "12e", 0.2529, 0, 0]], "relaxed_in": "r²SCAN+rVV10", "starting_structure": "a calculated one from the Alexandria database"}, "ground_state": {"method": "r²SCAN+rVV10", "program": "dft", "energy_above_hull_meV_per_atom": 28, "magnetic_order": "none"}, "notes_on_the_results": {"notes": ["Without the coupling, the conduction edge at H is a threefold level. With it, the second pair of levels there lies 843 meV higher than the first, and the third 843 meV higher. The closest fit to one threefold level has a split-off energy of 843 meV. That doesn't count as a value, since without the coupling another level lies 1.11 eV higher, and the coupling here may be strong enough to mingle the two.", "Without the coupling, the valence edge isn't a threefold level that lies clear of the other bands, so it gets no split-off energy."]}, "run_times": {"this_property": ["r²SCAN single point, 2 runs (20 atoms): 16 s (3×3×3 k-mesh) and 17 s (4×4×4 k-mesh) on 4 vCPUs (Intel Xeon).", "r²SCAN single point with band energies (20 atoms, 3×3×3 k-mesh, bands at 22 k-points): 5 s on 16 vCPUs (AMD EPYC).", "r²SCAN single point with band energies (20 atoms, 3×3×3 k-mesh, bands at 11 k-points): 25 s on 4 vCPUs (Intel Xeon).", "r²SCAN+SOC single point with band energies (20 atoms, 3×3×3 k-mesh, with a search for the band edges over many further k-points): 20 s on 16 vCPUs (Intel Xeon).", "Together these used 11 vCPU-minutes."]}}